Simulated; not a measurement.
{"formula": "TiCoSi", "space_group": "Pnma", "property": "vacancy", "of": {"defect": "Co vacancy", "charge": 0}, "method": {"name": "r²SCAN supercell, relaxed in a fixed cell", "program": "dft", "known_error": "In 25 pure metals the vacancy's energy was 0.3 eV from the measured one on average and up to 1.1 eV off; no alloy or metallic compound was checked, and of magnetic compounds only two oxides, whose O vacancies were 0.3 and 0.9 eV too high."}, "notes": ["It is in a ferromagnetic supercell of 72 atoms that repeats every 9.9 Å.", "In the compound the chemical potential of Co is at most its element's, and wherever it is lower, the vacancy costs less by as much.", "The remaining notes are on the crystal's structure and ground state.", "r²SCAN can give a metal moments that are too large, or that the real one lacks, and can choose the wrong order."], "caution": "The crystal's structure or ground state is in some doubt; see the notes after the results.", "structure": {"cell": {"a": 6.064, "b": 3.732, "c": 6.822}, "sites": [["Ti", "4c", 0.0109, 0.25, 0.1922], ["Co", "4c", 0.1498, 0.25, 0.5626], ["Si", "4c", 0.276, 0.25, 0.8856]], "relaxed_in": "r²SCAN", "starting_structure": "a calculated one from the Materials Project"}, "values": {"formation_energy_with_its_atom_put_in_its_element_eV": 2.14, "the_same_with_no_atom_moved_eV": 2.36, "element_as": "ferromagnetic fcc Co (space group Fm-3m, lower in r²SCAN than its usual form)", "change_of_net_moment_muB": -2.7}, "ground_state": {"method": "r²SCAN", "program": "dft", "energy_above_hull_meV_per_atom": 0, "magnetic_order": "ferromagnetic"}, "notes_on_the_results": {"notes": ["Relaxing moves the nearest atoms: 4 Si by between 0.12 Å inwards and 0.04 Å outwards; 3 Ti by 0.03 Å inwards on average.", "A learned potential (PET-OMat) gave DFT its first guess, and found no other low minimum by pushing the atoms around this vacancy.", "The remaining notes are on the crystal's structure and ground state.", "Learned potentials relaxed some other structures of this formula and put them higher, and DFT didn't calculate them, so one may still be lower."]}, "run_times": {"this_property": ["The learned potential PET-OMat, relaxations of a supercell with a vacancy (71 atoms, 1 defect position): 33 s on 16 vCPUs (AMD EPYC).", "r²SCAN relaxation in a fixed cell, 2 runs (18 k-points, spin-polarised): 2.8 min (72 atoms, 4 steps) and 6.2 min (71 atoms, 5 steps) on 16 vCPUs.", "r²SCAN single point, 2 runs (12 atoms, spin-polarised): 48 s (108 k-points) and 2.3 min (960 k-points) on 4 vCPUs (AMD EPYC).", "r²SCAN single point, 2 runs (71 atoms, spin-polarised): 6 s (18 k-points) and 22 s (160 k-points) on one H100 GPU.", "Together these used 2.7 vCPU-hours and 28 s of an H100.", "Its runs, timed or not, include those on the perfect crystal, but not any shared ones behind its element's energy."]}}